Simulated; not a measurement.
{"formula": "CaCo2O4", "space_group": "I4_1/a", "property": "band gap", "method": {"name": "HSE06, without phonons or spin–orbit coupling", "program": "dft", "known_error": "In our tests on 44 magnetic insulators of 3d metals, HSE06 missed the measured gap, mostly an edge of absorption, by 0.7 eV on average, and was usually too wide."}, "notes": ["Excitations within a partly filled d shell can absorb light far below this gap.", "Coordinates of k are in the reciprocal axes of the conventional cell.", "The remaining notes are on the crystal's structure and ground state.", "r²SCAN+U can choose the wrong magnetic order, or give one to a crystal that really has none."], "caution": "The crystal's structure or ground state is in some doubt; see the notes after the results.", "structure": {"origin_choice": 2, "cell": {"a": 5.696, "c": 9.538}, "sites": [["Ca", "4a", 0, 0.25, 0.125], ["Co", "8d", 0, 0, 0.5], ["O", "16f", 0.1335, 0.0246, 0.3217]], "relaxed_in": "r²SCAN+U (U = 2.3 eV on Co)", "starting_structure": "a calculated one from the Materials Project"}, "values": {"band_gap_eV": 2.94, "gap_type": "indirect", "valence_top_at": "zone-boundary point k = (0, 0, 1)", "conduction_bottom_at": "Γ", "least_direct_gap_eV": 3.06, "least_direct_gap_at": "Γ", "sizes_of_the_largest_moments_within_atomic_spheres_μB": {"Co": 1.77}}, "ground_state": {"method": "r²SCAN+U", "program": "dft", "energy_above_hull_meV_per_atom": 103, "band_gap_eV": 1.74, "magnetic_order": "antiferromagnetic"}, "notes_on_the_results": {"notes": ["The remaining notes are on the crystal's structure and ground state.", "The crystal lies 103 meV per atom above another structure of this formula, one from the Materials Project in space group Pmmn.", "Another structure of this formula, one from the Materials Project in space group Pnma, lies 64 meV per atom below the crystal."]}, "run_times": {"this_property": ["HSE06 single point with band energies (14 atoms, 4×4×4 k-mesh, bands at 3 k-points, spin-polarised): 69 s on 16 vCPUs (AMD EPYC)."]}}